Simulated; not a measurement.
{"formula": "Na2LiInF6", "space_group": "P2_1/c", "property": "orbital make-up of the electronic states", "method": {"name": "r²SCAN, with Löwdin's projections of the states", "program": "our DFT code", "known_error": "In our tests on 61 crystals, our DFT code and VASP agreed within 0.05 eV on a centre and 1 point on a share nine times in ten, but another choice of orbitals often changes a share by 10 to 60% of itself, and typically moves a centre by 0.1 eV, or by 0.3 for an early metal's d and 0.7 for a metal's p."}, "notes": ["Our DFT code projects the states on free atoms' orbitals, made orthogonal by Löwdin's method, and our own script averages over energy, so counts and shares are approximate.", "A shell's centre is the mean energy of the middle 80% of its filled states, over all its element's atoms, and its marks are the means around their 10% and 90% points. Its count includes its share of the bonds, so a formally empty shell has one too.", "What a shell has below the lowest energy that is counted, as in the 2s bands of N, O and F, is left out, so its count can be short.", "Energies are from the valence-band top, and states are counted down to −12 eV, or −17 for In 5s. A shell may have gaps between its marks, so its centre is a mean and needn't be a level. Weight in a distant band can pull a mark far out, and the centre too.", "The shares of the highest filled and the lowest empty state are means over any states that are degenerate with them. Those within 0.3 eV can differ, since a flatter band nearby can outweigh that state.", "These states are calculated without spin–orbit coupling, which would split In 5p.", "The remaining notes are on the crystal's structure and ground state.", "The gap of a halide in r²SCAN is typically 25 to 35% too narrow, by our tests."], "caution": "Some of these results are doubtful; see the notes after them.", "values": {"filled_shells": {"In 5s": {"electrons_per_atom": 0.4, "centre_eV": -3.62, "lower_mark_eV": -3.7, "upper_mark_eV": -3.5}, "In 5p": {"electrons_per_atom": 0.5, "centre_eV": -2.02, "lower_mark_eV": -2.4, "upper_mark_eV": -1.2}, "F 2p": {"electrons_per_atom": 5.7, "centre_eV": -0.92, "lower_mark_eV": -2.5, "upper_mark_eV": -0.1}}, "shares_within_0.3_eV_of_the_valence_band_top_percent": {"F 2p": 98, "the rest": 2}, "shares_within_0.3_eV_of_the_conduction_band_bottom_percent": {"In 5s": 30, "F 2p": 12, "the rest": 58}, "shares_of_the_highest_filled_state_percent": {"F 2p": 97, "the rest": 3}, "shares_of_the_lowest_empty_state_percent": {"In 5s": 28, "F 2p": 10, "the rest": 62}}, "structure": {"cell": {"a": 5.409, "b": 5.621, "c": 9.44, "beta": 123.28}, "sites": [["Na", "4e", 0.2204, 0.062, 0.7447], ["Li", "2a", 0, 0, 0], ["In", "2d", 0.5, 0, 0.5], ["F", "4e", 0.1341, 0.2026, 0.4416], ["F", "4e", 0.2352, 0.6994, 0.4344], ["F", "4e", 0.3703, 0.0479, 0.25]], "relaxed_in": "r²SCAN", "starting_structure": "a calculated one from the Alexandria database"}, "ground_state": {"method": "r²SCAN", "program": "our DFT code", "energy_above_hull_meV_per_atom": 14, "magnetic_order": "none"}, "notes_on_the_results": {"notes": ["The rest of the states lies in shells that aren't named, such as most elements' outer s, or in no orbital, as between the atoms. At the conduction-band bottom it is so large that the named shells are a poor description. Most metals' empty p shells aren't projected on, so their neighbours' counts and shares take in part of that weight."]}, "run_times": {"this_property": ["Our DFT code, r²SCAN single point with density of states (20 atoms, 100 k-points, 700-point k-mesh for the density of states): 44 s on 16 vCPUs (Intel Xeon)."]}}